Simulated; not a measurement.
{"formula": "CsCeO(AsO4)", "space_group": "C2/c", "property": "spin–orbit splittings at the band edges", "method": {"name": "r²SCAN with spin–orbit coupling", "program": "dft", "known_error": "In our tests on 11 semiconductors with no atom heavier than tellurium, r²SCAN's split-off energies were typically 5% under the measured ones (in Carrier and Wei, arXiv:cond-mat/0403409), while its gaps are usually too narrow, and its spin splittings have had only one test against measurement (Sakano et al., arXiv:1205.3005)."}, "notes": ["The bands, and so the gap, were made self-consistent with spin–orbit coupling, with no atom moved.", "The crystal has an inversion, which with time reversal keeps every level twofold, so no band's spins are split.", "Coordinates of k are in the reciprocal axes of the conventional cell.", "The remaining notes are on the crystal's structure and ground state.", "The gap in r²SCAN is typically 20 to 30% too narrow, by our tests."], "structure": {"cell": {"a": 7.643, "b": 10.312, "c": 8.081, "beta": 115.36}, "sites": [["Cs", "4e", 0, 0.3372, 0.25], ["Ce", "4a", 0, 0, 0], ["As", "4e", 0, 0.6933, 0.25], ["O", "4e", 0, 0.0539, 0.25], ["O", "8f", 0.0746, 0.2103, 0.6216], ["O", "8f", 0.1851, 0.4036, 0.8862]], "relaxed_in": "r²SCAN", "starting_structure": "a calculated one from the Alexandria database"}, "values": {"r²SCAN_gap_without_the_coupling_eV": 2.18, "r²SCAN_gap_with_the_coupling_eV": 2.05, "valence_top_at": "zone-boundary point k = (0.5, 0.5, 0)", "conduction_bottom_at": "near k = (0.67, 0, 0.08)", "valence_spin_splitting_meV": 0, "valence_spin_splitting_coefficient_α_eV_Å": 0, "conduction_spin_splitting_meV": 0, "conduction_spin_splitting_coefficient_α_eV_Å": 0}, "ground_state": {"method": "r²SCAN", "program": "dft", "energy_above_hull_meV_per_atom": 54, "magnetic_order": "none"}, "notes_on_the_results": {"notes": ["Without the coupling, neither edge is a threefold level that lies clear of the other bands, so no split-off energy is given."]}, "run_times": {"this_property": ["r²SCAN+SOC single point with band energies (16 atoms, 36 k-points, with a search for the band edges over many further k-points): 20 s on 16 vCPUs (Intel Xeon)."]}}